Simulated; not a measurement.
{"formula": "Nb2O5", "space_group": "P1", "property": "point defect", "of": {"defect": "N on O's site", "site": ["O", "1a", 0.4386, 0.3228, 0.5587]}, "method": {"name": "r²SCAN supercell at one k-point, searched from several starting structures in PBEsol, corrected for its size, and set against HSE06's band edges", "program": "VASP 6.6.1, with our DFT code for the band edges and the permittivity, and pydefect 0.10.1 for the correction", "known_error": "Twenty-four acceptors' levels were 0.26 eV from measured ones on average, and mostly too deep; formation energies were 0.5 eV off for Schottky and Frenkel pairs, nearly all in halides, and a like calculation of neutral oxygen vacancies was 0.8 eV off."}, "notes": ["Charges from +1 to −1 were calculated, in a supercell of 168 atoms whose images lie 11.4 Å apart. There, at one mean-value k-point, away from Γ, VASP relaxed eleven defect structures with PBEsol, and then, with r²SCAN, the best at each charge that the defect held. A relaxation stops, often at its first step in the second functional, once it is predicted to gain under 4 meV more in the first or 8 meV in the second, and that gain is counted. One that runs out of steps may have up to 50 meV left. The size correction (after Kumagai and Oba) uses a static permittivity of 25 to 42 by axis. Of three sites it is on the one that is lowest at a charge of −1, by 0.85 and 0.89 eV in PBEsol. Its other charges were started only there, and on another site its levels may differ. Of the 40 sites that O has, only three were calculated.", "Only the nearest neighbours are listed, so longer bonds may be left out.", "The remaining notes are on the crystal's structure and ground state.", "The gap in r²SCAN is typically 20 to 30% too narrow, by our tests."], "caution": "Some of these results are doubtful; see the notes after them.", "values": {"stable_charges": null, "transition_levels": null, "formation_energy_with_fermi_level_at_valence_band_top_eV": null, "formation_energy_with_fermi_level_in_mid_gap_eV": null}, "structure": {"cell": {"a": 3.809, "b": 14.487, "c": 15.202, "alpha": 104.89, "beta": 97.24, "gamma": 97.51}, "sites": [["Nb", "1a", 0, 0, 0], ["Nb", "1a", 0.008, 0.8072, 0.262], ["Nb", "1a", 0.0754, 0.6235, 0.5349], ["Nb", "1a", 0.1689, 0.0757, 0.2613], ["Nb", "1a", 0.2097, 0.8895, 0.5351], ["Nb", "1a", 0.3432, 0.1587, 0.5313], ["Nb", "1a", 0.423, 0.1159, 0.7341], ["Nb", "1a", 0.5553, 0.3851, 0.7303], ["Nb", "1a", 0.6019, 0.1988, 0.0042], ["Nb", "1a", 0.688, 0.651, 0.7304], ["Nb", "1a", 0.7101, 0.4674, 0.0036], ["Nb", "1a", 0.768, 0.2745, 0.2655], ["Nb", "1a", 0.8255, 0.9214, 0.733], ["Nb", "1a", 0.8357, 0.7285, -0.0005], ["Nb", "1a", 0.928, 0.5461, 0.266], ["Nb", "1a", 0.9405, 0.3532, 0.5325], ["O", "1a", 0.0117, 0.481, 0.5476], ["O", "1a", 0.0267, 0.3696, 0.6881], ["O", "1a", 0.0755, 0.1592, 0.9925], ["O", "1a", 0.0913, 0.0523, 0.1314], ["O", "1a", 0.1092, 0.9524, 0.2643], ["O", "1a", 0.1387, 0.871, 0.4155], ["O", "1a", 0.1511, 0.7612, 0.5462], ["O", "1a", 0.1703, 0.6519, 0.6942], ["O", "1a", 0.2131, 0.4517, 0.9858], ["O", "1a", 0.2555, 0.2392, 0.2746], ["O", "1a", 0.2619, 0.1178, 0.4089], ["O", "1a", 0.3082, 0.0476, 0.5731], ["O", "1a", 0.3274, 0.9517, 0.7067], ["O", "1a", 0.3563, 0.7397, 0.9881], ["O", "1a", 0.4061, 0.5345, 0.2771], ["O", "1a", 0.4386, 0.3228, 0.5587], ["O", "1a", 0.4579, 0.227, 0.6925], ["O", "1a", 0.5049, 0.1567, 0.8565], ["O", "1a", 0.5127, 0.0353, 0.9908], ["O", "1a", 0.5456, 0.8228, 0.2799], ["O", "1a", 0.5936, 0.6226, 0.571], ["O", "1a", 0.614, 0.5133, 0.7192], ["O", "1a", 0.6228, 0.4037, 0.85], ["O", "1a", 0.6622, 0.3221, 1.0011], ["O", "1a", 0.677, 0.2222, 0.134], ["O", "1a", 0.6936, 0.1153, 0.273], ["O", "1a", 0.7388, 0.905, 0.5773], ["O", "1a", 0.7534, 0.7935, 0.7177], ["O", "1a", 0.7692, 0.695, 0.8523], ["O", "1a", 0.7851, 0.5934, 0.9846], ["O", "1a", 0.8139, 0.5069, 0.1333], ["O", "1a", 0.8325, 0.3995, 0.2702], ["O", "1a", 0.8555, 0.3051, 0.4093], ["O", "1a", 0.869, 0.1975, 0.5442], ["O", "1a", 0.8972, 0.0771, 0.7213], ["O", "1a", 0.9118, 0.9694, 0.8561], ["O", "1a", 0.9329, 0.8749, 0.9952], ["O", "1a", 0.9397, 0.7677, 0.1322], ["O", "1a", 0.9814, 0.6812, 0.2809], ["O", "1a", 0.9927, 0.5796, 0.4129]], "relaxed_in": "r²SCAN", "starting_structure": "a calculated one from the Materials Project"}, "ground_state": {"method": "r²SCAN", "program": "our DFT code", "energy_above_hull_meV_per_atom": 0, "magnetic_order": "none"}, "notes_on_the_results": {"notes": ["The band edges are HSE06's, by our DFT code, 3.0 eV apart. Aligned by the mean electrostatic potential, HSE06's valence-band top lies 0.64 eV below r²SCAN's, and its conduction-band bottom 0.26 eV above r²SCAN's, whose gap is 2.15 eV with the supercell's settings. Unless it is said below, a deep level stays put while those edges move, so its depth changes by that edge's shift.", "The defect's levels aren't settled, since at a charge of +1 a run didn't finish or didn't settle.", "The study goes on without counting those runs of the defect, so none of the numbers below is settled. As the Fermi level rises through the gap, the defect's charge goes from 0 to −1. (0/−1) lies 0.31 eV above the valence-band top and 2.74 eV below the conduction-band bottom: its hole traps itself on a single N (one with 4 Nb neighbours). That comes from the closed shell's own orbital, counted from the band edge, which avoids the self-interaction that spreads such a carrier. This level moves with that edge, so HSE06's shift is no part of its depth. In our tests a carrier that spreads this far over its neighbours came out 0.2 to 0.3 eV too deep in a cell of the usual size. So this acceptor may really be shallow.", "At a charge of −1, it has 3 Nb at 1.98 to 2.21 Å, where O had 3 Nb at 2.02 to 2.28 Å. At a charge of 0 the defect has the trapped hole. 45% of its orbital is on one N, with 25% in all on two O nearby. The N's 4 bonds to Nb, of 1.98 to 2.45 Å, lengthen by between 0.03 and 0.21 Å.", "Formation energy, not settled: 2.29 eV with the Fermi level in mid-gap (3.51 eV at the valence-band top and 0.77 eV at the conduction-band bottom), under the conditions of growth that favour the defect most, with chemical potentials, counted from the elements at 0 K, of −1.03 eV for N and −3.02 eV for O, in equilibrium with N₂ gas at 1000 K and 1 bar and solid Nb₁₂O₂₉ from the Materials Project.", "At a charge of 0 the defect can capture an electron from the conduction-band bottom, which frees 2.74 eV. Its luminescence isn't settled, since its levels aren't, so these numbers are only for information. The atoms then move, by 2.1 amu^½ Å in mass-weighted distance, and give 0.81 eV to phonons, so the emission peaks at 1.93 eV. Of that relaxation, 0.24 eV is the correction for the cell's size, mostly for the ions' polarisation beyond it. The motion and its forces are only those within the cell. By the forces that set off that motion, the phonons' mean energy is 67 meV, and so the Huang–Rhys factor is 12. That makes the band 0.55 eV wide at half its height in the cold, and 0.59 eV at 300 K. The two states' parabolas cross 1.1 eV up, which is the classical barrier to capture without light. Any error in HSE06's gap passes into these energies.", "At a charge of +1 at least one starting structure didn't settle, or rearranged the whole cell, and is left out.", "Another form of this crystal is 4 meV per atom lower, so this one may be unstable to a distortion that this supercell can't hold."]}, "run_times": {"this_property": ["Our DFT code, r²SCAN single point, 2 runs (56 atoms): 33 s (16 k-points) and 87 s (56 k-points) on 16 vCPUs (Intel Xeon).", "Our DFT code, HSE06 single point with band energies (56 atoms, 10 k-points, bands at 3 k-points): 11 min on 32 vCPUs (Intel Xeon).", "Our DFT code, r²SCAN single point with band energies (56 atoms, 24 k-points, bands at 4 k-points): 13 s on 16 vCPUs (AMD EPYC).", "Our DFT code, r²SCAN DFPT Γ-point phonons, permittivity and Born charges with their ground state (56 atoms, 24 k-points, further k-points of its own for the field's response): 20 min on 16 vCPUs (AMD EPYC).", "pydefect, finite-size charge corrections, 16 runs: 2 to 8 s each on 4 vCPUs, summing to 69 s.", "Its runs, timed or not, include those on the perfect crystal, and any on an element, but not those behind its hull of competing phases."]}}